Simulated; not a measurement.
{"formula": "LuTiO3", "space_group": "Pnma", "property": "a calculation that gave no result", "of": {"calculation": "magnetocrystalline anisotropy", "settings": {"functional": "r2SCAN", "self-consistent": false}}, "method": {"name": "magnetocrystalline anisotropy, for the crystal as relaxed in r²SCAN+U (U = 1.4 eV on Ti)", "program": "dft"}, "notes": ["The remaining notes are on the crystal's structure and ground state.", "r²SCAN+U can choose the wrong magnetic order, or give one to a crystal that really has none.", "A U can give moments to a compound with one d electron that really has none, as it does the metal SrVO₃, and VO₂, whose ions really pair."], "structure": {"cell": {"a": 5.66, "b": 7.578, "c": 5.261}, "sites": [["Lu", "4c", 0.0759, 0.25, 0.4753], ["Ti", "4a", 0, 0, 0], ["O", "4c", 0.4475, 0.25, 0.6358], ["O", "8d", 0.1865, 0.5633, 0.6878]], "relaxed_in": "r²SCAN+U (U = 1.4 eV on Ti)", "starting_structure": "a calculated one from the Open Quantum Materials Database"}, "ground_state": {"method": "r²SCAN+U", "program": "dft", "energy_above_hull_meV_per_atom": 0, "magnetic_order": "ferromagnetic"}, "notes_on_the_results": {"notes": ["The anisotropy is not settled, since the spins' response to spin–orbit coupling could not be solved in second variation. Self-consistent runs, which don't need that response, weren't made."]}, "run_times": {"this_calculation": ["r²SCAN single point with force-theorem magnetic anisotropy, stopped by an error (20 atoms, 54 k-points, spin-polarised): 30 s on 16 vCPUs (AMD EPYC).", "r²SCAN single point, 2 runs (20 atoms, spin-polarised): 47 s (54 k-points) and 65 s (90 k-points) on 4 vCPUs (AMD EPYC).", "pymatgen, Ewald sums of magnetic dipoles: 1 s on 4 vCPUs (AMD EPYC).", "Together these used 16 vCPU-minutes."]}}